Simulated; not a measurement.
{"formula": "Rb2MoO4", "space_group": "Pnma", "property": "electric field gradients and quadrupole couplings", "method": {"name": "r²SCAN", "program": "dft", "known_error": "In our tests on 74 crystals, 83 quadrupole couplings of various elements lay typically 10% from the measured ones, and within 25% four times in five, though small ones can be far off."}, "notes": ["The gradients are for atoms at rest. Vzz is the tensor's principal value of largest size. A coupling is the size of eQVzz/h, for the isotope's tabulated quadrupole moment Q (Stone, IAEA, INDC(NDS)-0833, 2021). A site's number counts its element's sites in the structure's order.", "The remaining notes are on the crystal's structure and ground state.", "A real form can lie above another if it is made at high pressure or temperature. DFT can also misrank two forms, as r²SCAN puts rutile above anatase, and hcp Co above bcc.", "In a wide-gap oxide of Ti, V, Nb, Ta, Mo or W, the gap in r²SCAN is typically 0 to 15% below the measured edge of absorption, by our tests."], "caution": "Some of these results are doubtful; see the notes after them.", "values": {"sites": {"Rb1": {"Vzz_1e21_V_per_m2": -4.44, "asymmetry": 0.58, "Vzz_axis": "at 43° to its shortest bond (to O)", "isotope": "87Rb", "quadrupole_coupling_size_MHz": 14.3, "highest_NQR_line_MHz": 7.56}, "Rb2": {"Vzz_1e21_V_per_m2": -2.54, "asymmetry": 0.47, "Vzz_axis": "at 14° to its shortest bond (to O)", "isotope": "87Rb", "quadrupole_coupling_size_MHz": 8.19, "highest_NQR_line_MHz": 4.24}, "Mo": {"Vzz_1e21_V_per_m2": -1.71, "asymmetry": 0.81, "isotope": "95Mo", "quadrupole_coupling_size_MHz": 0.907, "highest_NQR_line_MHz": 0.247}, "O1": {"Vzz_1e21_V_per_m2": 1.11, "asymmetry": 0.36, "isotope": "17O", "quadrupole_coupling_size_MHz": 0.684, "highest_NQR_line_MHz": 0.2}, "O2": {"Vzz_1e21_V_per_m2": 0.95, "asymmetry": 0.54, "isotope": "17O", "quadrupole_coupling_size_MHz": 0.586, "highest_NQR_line_MHz": 0.167}, "O3": {"Vzz_1e21_V_per_m2": -0.97, "asymmetry": 0.98, "isotope": "17O", "quadrupole_coupling_size_MHz": 0.599, "highest_NQR_line_MHz": 0.159}}}, "structure": {"cell": {"a": 8.115, "b": 6.341, "c": 11.11}, "sites": [["Rb", "4c", 0.0006, 0.25, 0.2078], ["Rb", "4c", 0.3364, 0.25, 0.925], ["Mo", "4c", 0.282, 0.25, 0.5806], ["O", "4c", 0.1892, 0.25, 0.4357], ["O", "4c", 0.4985, 0.25, 0.5678], ["O", "8d", 0.2154, 0.0222, 0.6586]], "relaxed_in": "r²SCAN", "starting_structure": "a calculated one from the Materials Project"}, "ground_state": {"method": "r²SCAN", "program": "dft", "energy_above_hull_meV_per_atom": 7, "magnetic_order": "none"}, "notes_on_the_results": {"notes": ["Where the asymmetry is near 1, Vzz's sign and axis say little.", "The remaining notes are on the crystal's structure and ground state.", "The crystal lies 7 meV per atom above another structure of this formula, a measured one (COD 2107023) in space group C2/m."]}, "run_times": {"this_property": ["r²SCAN single point with electric field gradients (28 atoms, 72 k-points): 10 s on 16 vCPUs (AMD EPYC)."]}}